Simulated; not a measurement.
{"formula": "Cu2CdGeTe3Se", "space_group": "Cm", "property": "lattice thermal conductivity", "of": {"temperature_K": 300}, "method": {"name": "the phonons' Boltzmann equation with three-phonon, four-phonon and isotope scattering, and wave-like tunnelling between branches, on forces from r²SCAN+rVV10", "program": "The DFT code, phono3py 4.13 and FourPhonon 1.3, with our own scripts for the force constants", "known_error": "In our test of r²SCAN near 300 K on 44 crystals that are bonded in three dimensions, it lay typically 13% above single crystals' measured values and 50% above polycrystals', and one in ten was off by a factor of 2."}, "notes": ["Te and Se are ordered here on sites with like surroundings, over which a real sample may mix them at random. The conductivity is the ordered model's. Scattering by disorder is left out, so the disordered alloy's may be several times lower, above all where it mixes unlike masses.", "The conductivity is a mean over directions, for the perfect lattice as it is at 0 K, whether or not that survives to this temperature.", "The force constants were fitted to the forces in 178 randomly displaced supercells, without the long-range forces of Born charges, for which the crystal's gap in r²SCAN+rVV10 is too narrow.", "The strongest bonds set the cubic forces' share, which says little of a loosely held atom.", "The carriers' medians are weighted by the heat that each mode carries, and that of the free path needn't be the product of the other two. These medians follow whichever modes still carry the heat, so more scattering can raise them.", "Branches are counted from the lowest at each wavevector.", "The phonons' mesh has 1,458 wavevectors, and a listed mode's share of the heat is that of all its equivalent wavevectors together. The modes nearest Γ also stand for the longer waves that the mesh misses, so their shares, and those of the lowest frequencies, depend on the mesh. The four-phonon rates are sampled at random, so the lifetime and share of a mode that is scattered mostly that way can be far off.", "Tunnelling between branches is in the conductivity, and is left out of the shares of the heat and of the medians.", "The grains' walls are taken to scatter every phonon. The values by axis within one grain have the bulk crystal's tunnelling.", "An element's sites are numbered in the order in which the structure lists them.", "Wavevectors q are in the reciprocal axes of the conventional cell.", "The values leave out spin–orbit coupling.", "The remaining notes are on the crystal's structure and ground state.", "r²SCAN+rVV10 puts Cu's and Ag's filled d levels too high, so such a compound's gap is typically 0.6 to 1.1 eV too narrow, and can close.", "With spin–orbit coupling a gap in r²SCAN+rVV10 is usually too narrow, so it needn't be nearer the real one than the gap without."], "values": {"conductivity_W_per_m_K": 4.2, "conductivity_by_axis_W_per_m_K": {"a": 4.5, "b": 4.2, "c": 3.9}, "principal_conductivities_W_per_m_K": [3.7, 4.2, 4.5], "isotopically_pure_conductivity_W_per_m_K": 4.2, "conductivity_in_100_nm_grains_W_per_m_K": 2.1, "conductivity_by_axis_within_one_100_nm_grain_W_per_m_K": {"a": 2.4, "b": 2.3, "c": 1.9}, "frequency_below_which_heat_is_carried_in_100_nm_grains_cm-1": {"50%": 39, "90%": 93}, "percent_of_heat_by_the_lowest_three_branches_in_100_nm_grains": 60, "lattice_thermal_diffusivity_mm2_per_s": 2.8, "isochoric_heat_capacity_MJ_per_m3_K": 1.49, "heat_carriers": {"median_free_path_nm": 110, "median_speed_km_per_s": 1.9, "median_lifetime_ps": 52, "percent_of_heat_capacity_that_carries_half_the_heat": 0.53}, "frequency_below_which_heat_is_carried_cm-1": {"50%": 26, "90%": 71}, "percent_of_heat_by_frequency_cm-1": {"0 to 10": 9, "10 to 20": 20, "20 to 30": 28, "30 to 40": 16, "40 to 50": 7, "50 to 60": 5, "60 to 70": 4, "70 to 80": 2, "80 to 90": 2, "90 to 100": 2, "over 100": 4}, "percent_of_heat_by_branch": {"1": 29, "2": 27, "3": 22, "4": 2, "5": 4, "6": 3, "7 to 24": 13}, "modes_that_carry_the_most_heat": [{"branch": 3, "at": "q = (1/9, 0, 0)", "equivalent_wavevectors": 2, "frequency_cm-1": 21, "speed_km_per_s": 3.9, "lifetime_ps": 130, "percent_of_heat": 2.6}, {"branch": 3, "at": "q = (1/9, 1/9, 0)", "equivalent_wavevectors": 4, "frequency_cm-1": 26, "speed_km_per_s": 3.7, "lifetime_ps": 90, "percent_of_heat": 2.5}, {"branch": 3, "at": "q = (1/9, 1/9, −1/9)", "equivalent_wavevectors": 4, "frequency_cm-1": 26, "speed_km_per_s": 3.7, "lifetime_ps": 86, "percent_of_heat": 2.4}, {"branch": 1, "at": "q = (1/9, 1/9, 0)", "equivalent_wavevectors": 4, "frequency_cm-1": 12, "speed_km_per_s": 2.1, "lifetime_ps": 240, "percent_of_heat": 2.2}, {"branch": 3, "at": "q = (0, 0, 1/9)", "equivalent_wavevectors": 2, "frequency_cm-1": 22, "speed_km_per_s": 3.4, "lifetime_ps": 140, "percent_of_heat": 2.2}, {"branch": 3, "at": "q = (1/9, 0, −1/9)", "equivalent_wavevectors": 2, "frequency_cm-1": 22, "speed_km_per_s": 3.9, "lifetime_ps": 110, "percent_of_heat": 2.2}, {"branch": 1, "at": "q = (1/9, 0, 0)", "equivalent_wavevectors": 2, "frequency_cm-1": 9, "speed_km_per_s": 1.8, "lifetime_ps": 470, "percent_of_heat": 2.0}, {"branch": 1, "at": "q = (1/9, 1/9, −1/9)", "equivalent_wavevectors": 4, "frequency_cm-1": 12, "speed_km_per_s": 2.1, "lifetime_ps": 220, "percent_of_heat": 2.0}], "heat_capacity_weighted_anharmonic_linewidth_percent_of_frequency": 2.2, "cubic_forces_at_classical_thermal_displacements_percent_of_harmonic": 22, "four_phonon_percent_of_heat_carrying_phonons_scattering": 15, "tunnelling_percent_of_conductivity": 2}, "structure": {"cell": {"a": 8.552, "b": 8.569, "c": 7.204, "beta": 125.82}, "sites": [["Cu", "4b", 0, 0.2371, 0], ["Cd", "2a", 0.4844, 0, 0.4763], ["Ge", "2a", 0.0068, 0, 0.4819], ["Te", "2a", 0.628, 0, 0.2081], ["Te", "4b", 0.1345, 0.2369, 0.7635], ["Se", "2a", 0.0988, 0, 0.2198]], "relaxed_in": "r²SCAN+rVV10", "starting_structure": "a calculated one from the Open Quantum Materials Database"}, "ground_state": {"method": "r²SCAN+rVV10", "program": "dft", "energy_above_hull_meV_per_atom": 25, "magnetic_order": "none"}, "notes_on_the_results": {"notes": ["The direction of the lowest principal value lies 4° from the normal to a and b.", "The conductivity would be 20% higher without four-phonon scattering, and 1% lower in the relaxation-time approximation.", "Our own correction for the longest sound waves, which phono3py's mesh samples poorly, gives 14% of the conductivity.", "Tunnelling isn't calculated again for the mean values without four-phonon scattering, with one isotope of each element and in grains, but is held at 0.08 W/(m K).", "By the fitted force constants, the lowest optical mode at Γ is 42 cm⁻¹, moving the atoms mostly along b, with 39% of its kinetic energy on Te (23% on Te2 and 16% on Te1), 28% on Cd and 24% on Cu; and the lowest mode of the waves that double the cell, at q = (1, 0, 1/2), is 35 cm⁻¹, moving the atoms mostly along a, with 62% of its kinetic energy on Te (61% on Te2) and 38% on Cu. Under 40 cm⁻¹ the fit can be off by tens of cm⁻¹, and can hide a weak instability.", "A separate calculation of its harmonic spectrum, by frozen waves, found no imaginary mode at its own wavevectors."]}, "run_times": {"this_property": ["Drawing of randomly displaced supercells: 2 s on 4 vCPUs (AMD EPYC).", "r²SCAN+rVV10 single point, 182 runs: from 21 s (32 atoms, 24 k-points) to 1.8 min (40 atoms, 60 k-points) on 16 vCPUs, summing to 1.8 h.", "phono3py and FourPhonon, phonon Boltzmann transport with three-phonon scattering and randomly sampled four-phonon processes, after a fit of force constants to given forces (8 atoms, 1,458 three-phonon q-points): 4.9 min on 16 vCPUs (AMD EPYC).", "Together these used 30 vCPU-hours."]}}